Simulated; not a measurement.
{"formula": "La5Y4Sc", "space_group": "P4/mmm", "property": "a calculation that gave no result", "of": {"calculation": "a calculation of field gradients", "settings": {"element": "Sc", "spin_orbit": false}}, "method": {"name": "a calculation of field gradients, for the crystal as relaxed in r²SCAN", "program": "dft"}, "notes": ["The remaining notes are on the crystal's structure and ground state.", "r²SCAN can give a metal moments that are too large, or that the real one lacks, and can choose the wrong order."], "caution": "The crystal's structure or ground state is in some doubt; see the notes after the results.", "structure": {"cell": {"a": 3.773, "c": 24.481}, "sites": [["La", "1a", 0, 0, 0], ["La", "2g", 0, 0, 0.2071], ["La", "2g", 0, 0, 0.4092], ["Y", "2h", 0.5, 0.5, 0.1033], ["Y", "2h", 0.5, 0.5, 0.3082], ["Sc", "1d", 0.5, 0.5, 0.5]], "relaxed_in": "r²SCAN", "starting_structure": "a calculated one from the Alexandria database"}, "ground_state": {"method": "r²SCAN", "program": "dft", "energy_above_hull_meV_per_atom": 37, "magnetic_order": "ferrimagnetic", "kind_of_order_is_decided_in_this_method": false}, "notes_on_the_results": {"notes": ["The electrons settled in another state when they were calculated again.", "The remaining notes are on the crystal's structure and ground state.", "In its magnetic order, a distortion shifts atoms by up to 0.07 Å, which is averaged out in the structure that is given."]}, "run_times": {"this_calculation": ["r²SCAN single point with electric field gradients, 3 runs (10 atoms, spin-polarised): from 9.2 min (576 k-points) to 19 min (1,156 k-points) on 16 vCPUs (AMD EPYC), summing to 38 min."]}}